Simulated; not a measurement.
{"formula": "SrMgZnF6", "space_group": "P-31c", "property": "dielectric response", "method": {"name": "r²SCAN perturbation theory, at 0 K", "program": "dft", "known_error": "In our tests against measurements, in r²SCAN, electronic permittivities of main-group and closed-shell compounds were typically 4% too high (65 crystals), and static ones under 20 were 4% off (85, mostly measured at room temperature)."}, "notes": ["The indices and the reflectance, at normal incidence, hold well below the gap and above the vibrations, and the polarisability is by Clausius and Mossotti's relation. A single permittivity is a mean over directions, and the single index and the reflectance follow from the mean electronic permittivity. The principal indices are listed lowest first, and the birefringence is their spread.", "Tensors have x along a and y in the plane of a and b, and a Born tensor is that of the atom at its site's listed position, with a row for each direction of the field.", "The listed frequencies are harmonic, at Γ and transverse, with each degenerate set given once. Stability away from Γ wasn't calculated.", "The remaining notes are on the crystal's structure and ground state.", "The gap of a halide in r²SCAN is typically 25 to 35% too narrow, by our tests."], "values": {"static_permittivity": 6.69, "electronic_permittivity": 2.07, "ionic_permittivity": 4.62, "refractive_index": 1.44, "principal_refractive_indices": [1.432, 1.441, 1.441], "birefringence": 0.01, "reflectance_below_the_gap": 0.032, "electronic_polarisability_Å3_per_formula_unit": 7.84, "static_permittivity_tensor": [[6.32, 0, 0], [0, 6.32, 0], [0, 0, 7.43]], "electronic_permittivity_tensor": [[2.08, 0, 0], [0, 2.08, 0], [0, 0, 2.05]], "born_charges_e": [{"site": "Sr", "mean": 2.44, "tensor": [[2.36, -0.05, 0], [0.05, 2.36, 0], [0, 0, 2.61]]}, {"site": "Mg", "mean": 1.97, "tensor": [[2.07, 0, 0], [0, 2.07, 0], [0, 0, 1.75]]}, {"site": "Zn", "mean": 2.15, "tensor": [[2.23, 0, 0], [0, 2.23, 0], [0, 0, 1.99]]}, {"site": "F", "mean": -1.09, "tensor": [[-1.18, 0, 0.22], [0.01, -1.04, -0.22], [0.23, -0.22, -1.06]]}], "infrared_active_frequencies_cm-1": [98, 106, 121, 136, 156, 195, 257, 269, 285, 324, 357, 376, 429, 448], "permittivity_that_each_adds": [1.26, 0.01, 0.03, 1.32, 0.01, 0.29, 0.12, 0.08, 0.27, 0.02, 0.17, 0.64, 0.24, 0.17], "other_optical_frequencies_cm-1": [84, 100, 136, 154, 167, 196, 203, 216, 242, 274, 289, 325, 373, 379, 403, 408, 452, 453, 461, 524], "highest_polar_longitudinal_frequency_cm-1": 529}, "structure": {"cell": {"a": 5.268, "c": 10.397}, "sites": [["Sr", "2b", 0, 0, 0], ["Mg", "2c", "1/3", "2/3", 0.25], ["Zn", "2d", "2/3", "1/3", 0.25], ["F", "12i", 0.0065, 0.3696, 0.1439]], "relaxed_in": "r²SCAN", "starting_structure": "a calculated one from the Alexandria database"}, "ground_state": {"method": "r²SCAN", "program": "dft", "energy_above_hull_meV_per_atom": 17, "magnetic_order": "none"}, "notes_on_the_results": {"notes": ["Of the 4.62 that the ions add to the mean permittivity, 1.32 comes from the vibration at 136 cm⁻¹ (kinetic energy 59% Sr and 34% F), 1.26 from that at 98 cm⁻¹ (67% F and 33% Sr) and 0.64 from that at 376 cm⁻¹ (68% F and 27% Mg). The polar vibrations' mean frequency, weighted by what each adds and taken over inverse squares, is 143 cm⁻¹.", "The lowest optical vibration's kinetic energy is 56% F, 34% Zn and 10% Mg, and the highest one's 49% F and 43% Mg.", "The structure's symmetry forbids piezoelectricity."]}, "run_times": {"this_property": ["r²SCAN DFPT Γ-point phonons, permittivity and Born charges with their ground state (18 atoms, 48 k-points, further k-points of its own for the field's response): 34 s on 16 vCPUs (AMD EPYC)."]}}